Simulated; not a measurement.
{"formula": "SrZn2N2", "space_group": "P-3m1", "property": "Seebeck coefficient against doping and temperature", "of": {"carriers": "electrons"}, "method": {"name": "Boltzmann equation at a constant relaxation time, on r²SCAN's bands with spin–orbit coupling", "program": "The DFT code and BoltzTraP2 26.3.1", "known_error": "In our tests on 18 doped crystals with gaps under 1 eV in r²SCAN, it missed 76 measured coefficients by 24 μV/K in the median, and nine in ten by under 100."}, "notes": ["BoltzTraP2 interpolated the bands from 160 k-points that symmetry leaves distinct, and misses further points near the edges by about 2 meV.", "Each mass is that of one parabolic band with as many electrons and the same conductivity or Seebeck coefficient. Those are of the electrons alone, and count the undoped crystal's own among them.", "The values without an axis are for grains of all orientations side by side.", "While one sign of carrier conducts, the coefficient depends on how the relaxation time changes with energy, and not on its length. The second set of values has scattering in proportion to the density of states, which in doped crystals missed measurements by more, nearly always falling short, and sometimes had the wrong sign.", "The highest power factor is sought among the dopings of 10¹⁷ to 10²¹ per cm³ that give the coefficient the carriers' own sign, and leave the Fermi level within 0.5 eV of the gap.", "Doping only moves the Fermi level in the static crystal's bands, which is crude at 10²¹ per cm³. Phonon drag and polarons are left out, and whether the crystal can be so doped or so heated isn't calculated."], "caution": "Some of these results are doubtful; see the notes after them.", "values": {"net_doping_per_cm3": [1e+18, 1e+19, 1e+20, 1e+21], "seebeck_coefficient_microvolt_per_K": {"300 K": [-240, -87, -26, null], "600 K": [-332, -155, -51, null], "900 K": [-387, -205, -77, null]}, "seebeck_coefficient_with_scattering_by_density_of_states_microvolt_per_K": {"300 K": [-187, -49, -6, null], "600 K": [-272, -100, -13, null], "900 K": [-324, -141, -24, null]}, "seebeck_coefficient_by_axis_microvolt_per_K": {"a": {"300 K": [-239, -86, -25, null], "600 K": [-332, -154, -51, null], "900 K": [-386, -204, -76, null]}, "c": {"300 K": [-241, -88, -26, null], "600 K": [-334, -156, -53, null], "900 K": [-390, -208, -78, null]}}, "conductivity_over_relaxation_time_1e18_per_ohm_m_s": {"300 K": [0.19, 1.7, 11, null], "600 K": [0.17, 1.6, 11, null], "900 K": [0.16, 1.5, 11, null]}, "conductivity_over_relaxation_time_by_axis_1e18_per_ohm_m_s": {"a": {"300 K": [0.2, 1.8, 12, null], "600 K": [0.18, 1.7, 11, null], "900 K": [0.16, 1.5, 11, null]}, "c": {"300 K": [0.18, 1.6, 11, null], "600 K": [0.16, 1.5, 11, null], "900 K": [0.15, 1.4, 11, null]}}, "undoped_seebeck_coefficient_microvolt_per_K": {"600 K": -545, "900 K": -353}, "undoped_seebeck_coefficient_with_scattering_by_density_of_states_microvolt_per_K": {"600 K": -770, "900 K": -504}, "undoped_seebeck_coefficient_by_axis_microvolt_per_K": {"a": {"600 K": -514, "900 K": -334}, "c": {"600 K": -619, "900 K": -400}}, "undoped_conductivity_over_relaxation_time_1e18_per_ohm_m_s": {"600 K": 0.00055, "900 K": 0.021}, "undoped_conductivity_over_relaxation_time_by_axis_1e18_per_ohm_m_s": {"a": {"600 K": 0.00059, "900 K": 0.022}, "c": {"600 K": 0.00049, "900 K": 0.019}}, "undoped_carriers_of_each_sign_per_cm3": {"600 K": 2700000000000000.0, "900 K": 1.1e+17}, "fermi_level_above_the_conduction_band_bottom_eV": {"300 K": [0.0, 0.11, 0.42, null], "600 K": [-0.07, 0.09, 0.41, null], "900 K": [-0.16, 0.05, 0.4, null]}, "conductivity_mass_in_electron_masses": {"300 K": [0.15, 0.16, 0.25, null], "600 K": [0.16, 0.18, 0.25, null], "900 K": [0.18, 0.19, 0.26, null]}, "seebeck_mass_in_electron_masses": {"300 K": [0.13, 0.14, 0.18, null], "600 K": [0.14, 0.15, 0.19, null], "900 K": [0.15, 0.16, 0.19, null]}, "highest_power_factor_over_relaxation_time_1e10_W_per_m_K2_s": {"300 K": 1.4, "600 K": 3.9, "900 K": 7.1}, "doping_at_that_power_factor_per_cm3": {"300 K": 4e+18, "600 K": 1e+19, "900 K": 3e+19}, "seebeck_coefficient_at_that_power_factor_microvolt_per_K": {"300 K": -136, "600 K": -133, "900 K": -132}, "gap_of_these_bands_eV": 0.94}, "structure": {"cell": {"a": 3.528, "c": 6.224}, "sites": [["Sr", "1a", 0, 0, 0], ["Zn", "2d", "1/3", "2/3", 0.3714], ["N", "2d", "1/3", "2/3", 0.7232]], "relaxed_in": "r²SCAN", "starting_structure": "a calculated one from the Materials Project"}, "ground_state": {"method": "r²SCAN", "program": "dft", "energy_above_hull_meV_per_atom": 0, "magnetic_order": "none"}, "notes_on_the_results": {"notes": ["The bands have a gap of 0.94 eV, against a gap of 0.94 eV without spin–orbit coupling.", "Within 0.3 eV of their bottom, the conduction bands have minima at Γ (one valley).", "The undoped values hang on the gap, and the coefficient above all on the assumption that electrons and holes have the same relaxation time. At 600 K they hold only for a perfect crystal, since a real one's defects can outnumber so few carriers. At 600 K the coefficient can be tens of μV/K off, since the sums count no state over 18 kT from the Fermi level. At 300 K the gap is too wide for the sums to give them.", "A null Seebeck coefficient at one doping is where the Fermi level would lie over 0.5 eV beyond the gap, which wasn't calculated.", "The remaining notes are on the crystal's structure and ground state.", "Learned potentials relaxed some other structures of this formula and put them higher, and DFT didn't calculate them, so one may still be lower.", "At its size, the gap in r²SCAN is typically 20 to 40% too narrow, by our tests, and can be under half the real one."]}, "run_times": {"this_property": ["r²SCAN+SOC single point with band energies, 2 runs (5 atoms, 320 k-points, bands at 76 k-points): 9 to 10 s each on 16 vCPUs (Intel Xeon).", "r²SCAN+SOC single point with band energies, 2 runs (5 atoms, 320 k-points): 12 s (bands at 3 k-points) and 17 s (bands at 29 k-points) on 4 vCPUs (Intel Xeon).", "BoltzTraP2, band interpolation and Boltzmann transport (5 atoms, 6 bands, 160 irreducible k-points): 32 s on 4 vCPUs (AMD EPYC).", "BoltzTraP2, band interpolation and search for valleys (5 atoms, 6 bands, 160 irreducible k-points): 26 s on 4 vCPUs (AMD EPYC).", "Together these used 11 vCPU-minutes."]}}